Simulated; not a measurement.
{"formula": "V3SiS6", "space_group": "P6_3/mcm", "property": "altermagnetism and spin splitting", "method": {"name": "r²SCAN", "program": "dft", "known_error": "Its classing of a given order agreed with a second analysis for all 137 antiferromagnets in our tests, and r²SCAN overstated the largest splitting by 40% in the one metal that we set against photoemission (Yang et al., arXiv:2405.12575)."}, "notes": ["These values belong to the calculated collinear order, which may well not be the real one, and another order would have others.", "The remaining notes are on the crystal's structure and ground state.", "A non-collinear magnetic order, of which none was calculated, may be lower.", "r²SCAN can choose the wrong magnetic order, or give one to a crystal that really has none."], "caution": "The crystal's structure or ground state is in some doubt; see the notes after the results.", "structure": {"cell": {"a": 5.651, "c": 11.859}, "sites": [["Si", "2b", 0, 0, 0], ["V", "2a", 0, 0, 0.25], ["V", "4c", "1/3", "2/3", 0.25], ["S", "12k", 0.3248, 0, 0.1247]], "relaxed_in": "r²SCAN", "starting_structure": "a guess, made by putting other elements into a known structure and scaling its cell"}, "values": {"is_altermagnet": true, "largest_spin_moment_within_a_sphere_μB": 1.57, "wave_type": "i", "mean_splitting_in_the_top_1_eV_of_filled_states_eV": 0.016, "mean_splitting_in_the_bottom_1_eV_of_empty_states_eV": 0.009, "largest_splitting_in_those_filled_states_eV": 0.145, "is_clearly_below_other_sorts_of_order": false, "best_other_order_less_best_altermagnet_meV_per_magnetic_atom": 0.9}, "ground_state": {"method": "r²SCAN", "program": "dft", "energy_above_hull_meV_per_atom": 228, "magnetic_order": "antiferromagnetic"}, "notes_on_the_results": {"notes": ["In the calculated order, spins are opposed in half of the V1–V2 pairs at 3.26 Å and in all of the V2–V2 pairs at 3.26 Å. An element's sites are numbered as they come in the structure. The real crystal's pattern can be another.", "It is an altermagnet, of i-wave type. No translation or inversion takes one spin's atoms to the other's, but a twofold rotation does. So the two spins' bands are split, with a sign that changes across six surfaces through Γ. Of the orders that were searched, the best that isn't an altermagnet lies within 1 meV per V of it, which is too close to rank. That compares the best order of each sort on the structure and k-points of the search's rougher runs, and so leaves out what each gains by relaxing. The two oppose about the same shares of the near pairs of spins, so a list of orders by those shares may show them as one. An order that alternates from cell to cell is no altermagnet. For each of the 3 distinct ways to double the cell, the one that is most like this order was also run, with no atom moved from this order's own relaxed structure. The lowest of those, which alternates across the (001) planes, lies 12 meV per V higher. The energy that is given for the best other order counts the lowest of the doubled cells too.", "The splittings leave out spin–orbit coupling, and are between each band and the same band of the other spin at its k-point. A mean splitting is over a mesh of 251 k-points that is skewed to keep off the planes where symmetry allows no splitting. The largest splitting found in the top 1 eV of the filled states is 0.15 eV, between −0.57 and −0.43 eV from the valence top, at a point near k = (0.32, 0.16, 0.03). Bands are paired in order of energy, which understates a splitting where they cross. Here k is in the reciprocal axes of the conventional cell.", "The remaining notes are on the crystal's structure and ground state.", "Calculated moments can open a gap as narrow as this crystal's in one that is really a metal, as r²SCAN's do in TaSe₂, though a real gap may also be wider."]}, "run_times": {"this_property": ["r²SCAN single point with band energies (20 atoms, 375 k-points, bands at 125 k-points, spin-polarised): 70 s on 16 vCPUs (Intel Xeon).", "r²SCAN single point, 4 runs (spin-polarised): from 16 s (20 atoms, 144 k-points) to 86 s (40 atoms, 72 k-points) on 16 vCPUs (Intel Xeon), summing to 3.0 min.", "Together these used 67 vCPU-minutes."]}}